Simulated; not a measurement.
{"formula": "Ta2Nb8Rh", "space_group": "C2/m", "property": "optical response and colour of a metal", "method": {"name": "r²SCAN", "program": "dft", "known_error": "In our tests on 21 metals, its reflectance near 633 nm missed the measured one by 4 percentage points in the median, but by 19 to 28 in copper, TiN and AuAl₂, and in an earlier test by 38 in VN."}, "notes": ["The spectrum is that of independent particles, without local fields or spin–orbit coupling. The free electrons' damping isn't calculated, but taken as 0.1 eV. The transitions between bands are smeared by 0.1 eV, and their lifetimes, which would smooth peaks and dips, are left out.", "A reflectance is a flat surface's at normal incidence, and the colour is that of its mirror reflection in daylight. They and ε are means over polarisations. The film is free-standing and has that mean ε, and the sunlight is AM1.5G. The sphere is far smaller than the wavelength, and a value for a range is a mean over photon energy.", "The lowest plasmon is taken as the first energy at which ε₁ rises through zero with an ε₂ under 2, or under 5 if that zero is sharp. The strongest peak of energy loss can lie far higher. Over 8 eV ε₁ often grazes zero, so the plasmon can be many eV wide, and another zero could have counted. Its energy hasn't been tested against measurement."], "values": {"unscreened_plasma_energy_of_free_electrons_eV": 5.04, "least_unscreened_plasma_energy_over_polarisations_eV": 4.75, "polarisation_of_plasmon_and_onset": "in the direction in which the crystal conducts best", "lowest_plasmon_eV": 13.48, "interband_onset_eV": null, "reflectance_percent": {"450 nm": 57, "550 nm": 62, "633 nm": 67, "650 nm": 68}, "permittivity_at_633_nm": {"ε1": -11, "ε2": 24}, "interband_ε2": {"0.5 eV": 138, "0.75 eV": 69, "1 eV": 54, "1.25 eV": 41, "1.5 eV": 35, "2 eV": 23, "3 eV": 18, "5 eV": 17}, "plasmonic_quality_−ε1/ε2_at_633_nm": 0.47, "colour_CIELAB": {"L*": 83, "a*": 2, "b*": 5, "C*": 5}, "sunlight_absorbed_by_an_opaque_piece_percent": 30, "daylight_through_a_10_nm_film_percent": 19, "width_of_hyperbolic_range_eV": 0.0, "absorption_of_a_small_sphere_in_water_um2_per_um3": {"400 to 700 nm": 13, "700 to 1350 nm": 3.1}, "mean_interband_ε2_from_800_to_2500_nm": 59}, "structure": {"cell": {"a": 15.209, "b": 4.67, "c": 5.434, "beta": 90.28}, "sites": [["Ta", "4i", 0.3645, 0, 0.1825], ["Nb", "4i", 0.0895, 0, 0.5501], ["Nb", "4i", 0.1807, 0, 0.0927], ["Nb", "4i", 0.2732, 0, 0.6381], ["Nb", "4i", 0.4549, 0, 0.7266], ["Rh", "2a", 0, 0, 0]], "relaxed_in": "r²SCAN", "starting_structure": "a calculated one from the Alexandria database"}, "ground_state": {"method": "r²SCAN", "program": "dft", "energy_above_hull_meV_per_atom": 40, "magnetic_order": "none"}, "notes_on_the_results": {"notes": ["The free electrons' plasma energy is 5.04 eV (5.4 along a, 4.9 along b and 4.8 along c). The plasmon is given for light polarised in the direction in which the crystal conducts best. With the transitions between bands, the lowest plasmon lies at 13.48 eV, where that polarisation's ε₁ rises through zero and ε₂, with the free electrons' part, is 1.9.", "Up to 8 eV, the mean ε₂ of the transitions between bands has a local peak of 18 at 4.8 eV. For light polarised in the direction in which the crystal conducts best, the ε₂ of the transitions between bands is already over 1 at 0.3 eV, the lowest energy that is looked at, so no onset is given. A clear window, in which it stays under 1 just above the plasmon, is looked for only where the plasmon lies under 5 eV.", "The absorption of a small sphere of it in water has no strong, clear peak between 0.5 and 5 eV, but rises to 30 μm² per μm³ by 5 eV. The sphere's plasmon needs ε₁ near −3.5 and a small ε₂.", "From 3.86 eV to 4.38 eV, ε₁ is negative for one polarisation and positive for another. But to count as hyperbolic it has to be larger in size than ε₂ in both, and no such range is 0.05 eV wide. Within that stretch it comes nearest at 4.05 eV, where ε is −1.2 + 15i at 30° from a and 1.2 + 15i along b."]}, "run_times": {"this_property": ["r²SCAN single point with independent-particle optics (11 atoms, 320 k-points, 80-point k-mesh for the optics, 189 bands, k·p interpolation between the k-points): 41 s on 16 vCPUs (AMD EPYC)."]}}